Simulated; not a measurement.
{"formula": "RbCdPuTe3", "space_group": "Cmcm", "property": "effective masses", "method": {"name": "r²SCAN+rVV10 without spin–orbit coupling or phonons, as the bare bands' conductivity masses, averaged over each edge's carriers at 300 K", "program": "The DFT code and BoltzTraP2 26.3.1", "known_error": "We have no test on magnets or on bands as narrow as its electrons', whose masses depend strongly on the functional, and whose real carriers often hop as small polarons."}, "notes": ["A carrier's mass is the harmonic mean over directions.", "The distance to the next band is the least at one k-point, among the states within 0.1 eV of the edge.", "A density-of-states mass is that of one band with both spins which would hold as many carriers.", "The moments are held in their order, which a real crystal may have lost at 300 K. Another order, even of nearly the same energy, can halve or double a heavy mass.", "Values are capped at 50 mₑ. A heavier mass is only rough, and the interpolation's noise can make it far too light.", "In reality an actinide's 5f bands are much changed by spin–orbit coupling and by correlation, which are left out, so the figures for any edge that is made of them are only a rough guide.", "Coordinates of k are in the reciprocal axes of the conventional cell.", "The remaining notes are on the crystal's structure and ground state.", "A partly filled 5f shell has several states in r²SCAN, and a calculation can end in one that is up to 0.1 eV per atom above the lowest, with another gap and another ranking of the magnetic orders.", "r²SCAN+rVV10 can choose the wrong magnetic order, or give one to a crystal that really has none."], "caution": "Some of these results are doubtful; see the notes after them.", "structure": {"cell": {"a": 4.555, "b": 15.963, "c": 11.9}, "sites": [["Rb", "4c", 0, 0.249, 0.25], ["Cd", "4c", 0, 0.5383, 0.25], ["Pu", "4a", 0, 0, 0], ["Te", "4c", 0, 0.928, 0.25], ["Te", "8f", 0, 0.3681, 0.5517]], "relaxed_in": "r²SCAN+rVV10", "starting_structure": "a calculated one from the Alexandria database"}, "values": {"electron_mass_mₑ": 4.5, "electron_masses_by_direction_mₑ": {"along c": 1.9, "along a": 6.6, "along b": "over 50"}, "electron_density_of_states_mass_mₑ": 4.7, "effective_density_of_conduction_states_at_300_K_per_cm3": 2.6e+20, "conduction_bottom_at": "zone-boundary point k = (0.5, 0.5, 0)", "distance_to_the_next_conduction_band_of_its_spin_eV": 0.01, "distance_to_the_conduction_bottom_of_the_other_spin_eV": 1.2, "hole_mass_mₑ": 0.62, "hole_masses_by_direction_mₑ": {"along c": 0.33, "along a": 0.85, "along b": 1.5}, "hole_density_of_states_mass_mₑ": 0.42, "effective_density_of_valence_states_at_300_K_per_cm3": 6.9e+18, "valence_top_at": "Γ", "distance_to_the_next_valence_band_of_its_spin_eV": 0.2, "distance_to_the_valence_top_of_the_other_spin_eV": 0.65}, "ground_state": {"method": "r²SCAN+rVV10", "program": "dft", "energy_above_hull_meV_per_atom": 0, "magnetic_order": "ferromagnetic", "kind_of_order_is_decided_in_this_method": false}, "notes_on_the_results": {"notes": ["Electrons, whose edge lies at the zone-boundary point k = (0.5, 0.5, 0): 1.93 mₑ along c, 6.60 along a and 710 along b, with a harmonic mean of 4.46. Their density-of-states mass, that of one band with both spins which would hold as many carriers as all their valleys do, is 4.72 mₑ. At the edge's own wavevector, the next band of its spin lies 0.15 eV higher. Among the states within 0.1 eV of the edge, that vertical distance falls to about 0.01 eV. The other spin's edge lies about 1.20 eV higher.", "The gap of these bands, 0.44 eV, is well under HSE06's, 1.71, so their edges may be other states than the real ones, or have other shapes.", "The remaining notes are on the crystal's structure and ground state.", "The ground state's moments on plutonium are the spins alone, without the orbital moments that spin–orbit coupling brings. The real moments on plutonium, and their order, may be quite different, or they may vanish.", "The magnetic order is undecided, since the lowest states are too close to rank with confidence.", "The gap depends on the order: in r²SCAN+rVV10 and on the same k-points, another state, with opposed spins and no net moment, has a gap that is 0.08 eV wider.", "In r²SCAN+rVV10, a gap as narrow as this crystal's is often half the real one, or less."]}, "run_times": {"this_property": ["r²SCAN+rVV10 single point with band energies, 7 runs (12 atoms, 96 k-points, spin-polarised): from 66 s (bands at 210 k-points) to 4.2 min (bands at 320 k-points) on 16 vCPUs, summing to 14 min.", "BoltzTraP2, band interpolation and Boltzmann transport (12 atoms, 10 bands, 671 irreducible k-points): 14 s on 4 vCPUs (AMD EPYC).", "Together these used 3.7 vCPU-hours."]}}